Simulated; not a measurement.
{"formula": "Co8Cu", "space_group": "I4/mmm", "property": "optical response and colour of a metal", "method": {"name": "r²SCAN", "program": "dft", "known_error": "In our tests on 21 metals, its reflectance near 633 nm missed the measured one by 4 percentage points in the median, but by 19 to 28 in copper, TiN and AuAl₂, and in an earlier test by 38 in VN."}, "notes": ["The spectrum is that of independent particles, without local fields or spin–orbit coupling. The free electrons' damping isn't calculated, but taken as 0.1 eV. The transitions between bands are smeared by 0.1 eV, and their lifetimes, which would smooth peaks and dips, are left out.", "A reflectance is a flat surface's at normal incidence, and the colour is that of its mirror reflection in daylight. They and ε are means over polarisations. The film is free-standing and has that mean ε, and the sunlight is AM1.5G. The sphere is far smaller than the wavelength, and a value for a range is a mean over photon energy.", "These are the figures of the magnetic order that is given, and can change much with that order. The plasma energy and colour can be far off if the moments are false.", "The lowest plasmon is taken as the first energy at which ε₁ rises through zero with an ε₂ under 2, or under 5 if that zero is sharp. The strongest peak of energy loss can lie far higher. Over 8 eV ε₁ often grazes zero, so the plasmon can be many eV wide, and another zero could have counted. Its energy hasn't been tested against measurement.", "The remaining notes are on the crystal's structure and ground state.", "r²SCAN puts the magnetic metals Cr, Fe and Co too low in energy beside many of their compounds, so one that has been made can seem unstable, most of all where that element is among its competing phases.", "r²SCAN can give a metal moments that are too large, or that the real one lacks, and can choose the wrong order."], "values": {"unscreened_plasma_energy_of_free_electrons_eV": 6.99, "least_unscreened_plasma_energy_over_polarisations_eV": 6.89, "polarisation_of_plasmon_and_onset": "none, as they are those of the mean ε", "lowest_plasmon_eV": 12.04, "interband_onset_eV": null, "reflectance_percent": {"450 nm": 58, "550 nm": 61, "633 nm": 65, "650 nm": 66}, "permittivity_at_633_nm": {"ε1": -9.9, "ε2": 19}, "interband_ε2": {"0.5 eV": 55, "0.75 eV": 41, "1 eV": 30, "1.25 eV": 28, "1.5 eV": 24, "2 eV": 18, "3 eV": 15, "5 eV": 4.4}, "plasmonic_quality_−ε1/ε2_at_633_nm": 0.52, "colour_CIELAB": {"L*": 83, "a*": 2, "b*": 3, "C*": 3}, "sunlight_absorbed_by_an_opaque_piece_percent": 29, "daylight_through_a_10_nm_film_percent": 23, "width_of_hyperbolic_range_eV": 0.0, "absorption_of_a_small_sphere_in_water_um2_per_um3": {"400 to 700 nm": 15, "700 to 1350 nm": 3.6}, "mean_interband_ε2_from_800_to_2500_nm": 34}, "structure": {"cell": {"a": 7.435, "c": 3.549}, "sites": [["Co", "8h", 0.3314, 0.3314, 0], ["Co", "8i", 0.3354, 0, 0], ["Cu", "2a", 0, 0, 0]], "relaxed_in": "r²SCAN", "starting_structure": "a calculated one from the Alexandria database"}, "ground_state": {"method": "r²SCAN", "program": "dft", "energy_above_hull_meV_per_atom": 53, "magnetic_order": "ferromagnetic"}, "notes_on_the_results": {"notes": ["The free electrons' plasma energy is 6.99 eV (6.9 across c and 7.2 along c). With the transitions between bands, the lowest plasmon lies at 12.04 eV, where the mean ε₁ rises through zero and ε₂, with the free electrons' part, is 1.7.", "Up to 8 eV, the mean ε₂ of the transitions between bands has a local peak of 5.3 at 7.2 eV. It is already over 1 at 0.3 eV, the lowest energy that is looked at, so no onset is given. A clear window, in which it stays under 1 just above the plasmon, is looked for only where the plasmon lies under 5 eV.", "The absorption of a small sphere of it in water has no strong, clear peak between 0.5 and 5 eV, but rises to 122 μm² per μm³ by 5 eV. The sphere's plasmon needs ε₁ near −3.5 and a small ε₂."]}, "run_times": {"this_property": ["r²SCAN single point with independent-particle optics (9 atoms, 1,029 k-points, 159 bands, k·p interpolation between the k-points, spin-polarised): 6.8 min on 4 vCPUs (AMD EPYC)."]}}